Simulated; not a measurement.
{"formula": "Rb2KNpCl6", "space_group": "P2_1/c", "property": "magnetic ordering temperature, exchange couplings and magnons", "method": {"name": "r²SCAN+U (U = 1 eV on Np) fit to collinear orders' energies, with a classical Monte Carlo", "program": "The DFT code and UppASD 6.0.2", "known_error": "Our tests had too few crystals with such spins to give its error."}, "notes": ["These values belong to the calculated collinear order, which may well not be the real one, and another order would have others.", "The couplings are from the energies of collinear orders, with the relaxed crystal held. 13 runs were made, in cells of up to 40 atoms. The k-meshes have 8 to 18 points.", "The remaining notes are on the crystal's structure and ground state.", "The ground state's moments on neptunium are the spins alone, without the orbital moments that spin–orbit coupling brings. The real moments on neptunium, and their order, may be quite different, or they may vanish.", "With spin–orbit coupling a gap in r²SCAN+U is usually too narrow, so it needn't be nearer the real one than the gap without.", "r²SCAN+U can choose the wrong magnetic order, or give one to a crystal that really has none."], "caution": "Some of these results are doubtful; see the notes after them.", "values": {"curie_temperature_K": null}, "structure": {"cell": {"a": 7.634, "b": 8.166, "c": 13.452, "beta": 125.23}, "sites": [["Rb", "4e", 0.2762, 0.0733, 0.7498], ["K", "2a", 0, 0, 0], ["Np", "2d", 0.5, 0, 0.5], ["Cl", "4e", 0.149, 0.0463, 0.2645], ["Cl", "4e", 0.2671, 0.6853, 0.0565], ["Cl", "4e", 0.3854, 0.2162, 0.0612]], "relaxed_in": "r²SCAN+U (U = 1 eV on Np)", "starting_structure": "a calculated one from the Alexandria database"}, "ground_state": {"method": "r²SCAN+U", "program": "dft", "energy_above_hull_meV_per_atom": 21, "magnetic_order": "ferromagnetic", "kind_of_order_is_decided_in_this_method": false}, "notes_on_the_results": {"notes": ["The fit is too poor for any of the figures below to be given as a value. Such a misfit comes from couplings of more than two spins, from orbitals that are filled differently in different orders, or from longer couplings than could be fitted.", "They are fitted to E = −Σ J e·e over pairs of unit vectors, so a positive J favours parallel spins. There are 4 couplings, out to 8.2 Å, which take in those of longer bonds. Of the couplings, 1 is too small to tell from none, and taken as none. The fit misses the energies by 0.00 meV per spin, where those energies span 0.02 meV per spin. The spins are Np 4.0 μB, by the orders' net moments. Spin–orbit coupling is left out, and the functional describes the f moments of Np badly, so what follows may be far from the truth.", "No coupling reaches 0.01 meV, so its spins are as good as free, and there are no values.", "The remaining notes are on the crystal's structure and ground state.", "The magnetic order is undecided, since the lowest states are too close to rank with confidence. The spins lie 7.6 Å or more apart and hardly couple, so they would be paramagnetic at all but the lowest temperatures."]}, "run_times": {"this_property": ["r²SCAN+U single point, 13 runs (spin-polarised): from 20 s (20 atoms, 18 k-points) to 3.3 min (40 atoms, 8 k-points) on 16 vCPUs, summing to 18 min."]}}